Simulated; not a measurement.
{"formula": "MgCoRh2C", "space_group": "P4/mmm", "property": "Bader charges", "method": {"name": "r²SCAN, with Bader's analysis of the density", "program": "our DFT code", "known_error": "In our tests on over 100 crystals, our DFT code's and VASP's mean charges of an element differed by 0.01 e in the median, and by about 0.3 e at most, in perchlorates, where our DFT code's match a calculation with all the electrons."}, "notes": ["A Bader charge is not an oxidation state: in a salt it's usually smaller, and in an alloy it also counts how the atoms share the space.", "Our own script averages the atoms' charges, and gives any maximum of the density on a bond between two like atoms of a non-metal or metalloid to those atoms.", "Electrons between the atoms, as in an electride, count as an atom's unless the density has a maximum there.", "The remaining notes are on the crystal's structure and ground state.", "r²SCAN puts the magnetic metals Cr, Fe and Co too low in energy beside many of their compounds, so one that has been made can seem unstable, most of all where that element is among its competing phases.", "r²SCAN can give a metal moments that are too large, or that the real one lacks, and can choose the wrong order."], "structure": {"cell": {"a": 4.043, "c": 3.796}, "sites": [["Mg", "1a", 0, 0, 0], ["Co", "1c", 0.5, 0.5, 0], ["Rh", "2e", 0, 0.5, 0.5], ["C", "1d", 0.5, 0.5, 0.5]], "relaxed_in": "r²SCAN", "starting_structure": "a calculated one from the Alexandria database"}, "values": {"mean_charges_e": {"Mg": 1.61, "Co": 0.26, "Rh": -0.47, "C": -0.92}, "mean_basin_volumes_Å3": {"Mg": 5.4, "Co": 12.4, "Rh": 18.4, "C": 7.6}}, "ground_state": {"method": "r²SCAN", "program": "our DFT code", "energy_above_hull_meV_per_atom": 38, "magnetic_order": "antiferromagnetic"}, "run_times": {"this_property": ["Our DFT code, r²SCAN single point with Bader charges (10 atoms, 700 k-points, spin-polarised): 31 s on 16 vCPUs (AMD EPYC)."]}}